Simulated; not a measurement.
{"formula": "Ti5Zn2", "space_group": "C2/m", "property": "electric field gradients and quadrupole couplings", "method": {"name": "r²SCAN", "program": "dft", "known_error": "In our tests on 74 crystals, none a known magnet or with a U, 83 quadrupole couplings lay typically 10% from the measured ones, but small ones can be far off, and in four salts with nearly degenerate d orbitals Fe's Mössbauer splittings were mostly 1.6 to 3 times too large."}, "notes": ["The gradients are for atoms at rest. Vzz is the tensor's principal value of largest size. A coupling is the size of eQVzz/h, for the isotope's tabulated quadrupole moment Q (Stone, IAEA, INDC(NDS)-0833, 2021). A site's number counts its element's sites in the structure's order."], "caution": "Some of these results are doubtful; see the notes after them.", "structure": {"cell": {"a": 10.985, "b": 3, "c": 7.122, "beta": 103.42}, "sites": [["Ti", "2a", 0, 0, 0], ["Ti", "4i", 0.1385, 0, 0.44], ["Ti", "4i", 0.279, 0, 0.8426], ["Zn", "4i", 0.4319, 0, 0.2696]], "relaxed_in": "r²SCAN", "starting_structure": "a calculated one from the Alexandria database"}, "values": {"sites": {"Ti1": {"Vzz_1e21_V_per_m2": 1.63, "asymmetry": 0.43, "isotope": "49Ti", "quadrupole_coupling_size_MHz": 9.72, "highest_NQR_line_MHz": 2.04}, "Ti2": {"Vzz_1e21_V_per_m2": 0.41, "asymmetry": 0.95, "isotope": "49Ti", "quadrupole_coupling_size_MHz": 2.48, "highest_NQR_line_MHz": 0.479}, "Ti3": {"Vzz_1e21_V_per_m2": 1.61, "asymmetry": 0.15, "isotope": "49Ti", "quadrupole_coupling_size_MHz": 9.6, "highest_NQR_line_MHz": 2.05}, "Zn": {"Vzz_1e21_V_per_m2": 2.01, "asymmetry": 0.55, "Vzz_axis": "along b (towards a neighbouring Zn)", "isotope": "67Zn", "quadrupole_coupling_size_MHz": 5.92, "highest_NQR_line_MHz": 1.69}}}, "ground_state": {"method": "r²SCAN", "program": "dft", "energy_above_hull_meV_per_atom": 48, "magnetic_order": "ferrimagnetic", "kind_of_order_is_decided_in_this_method": false}, "notes_on_the_results": {"notes": ["At Ti1, Ti2 and Ti3, a coarser mesh of k-points may change the gradient by up to a quarter, or by 0.04 × 10²¹ V/m² where it is small.", "The gradients are those of the magnetic state, whose order, uneven filling of the orbitals or slight distortion can give a site a gradient or an asymmetry that the structure's symmetry forbids. Where it makes a site's atoms differ, the largest is given. Vzz runs from +0.38 to +0.41 at Ti2 and from +1.40 to +1.61 at Ti3. An NQR line leaves out the hyperfine field of that order, which would split it.", "Where the asymmetry is near 1, Vzz's sign and axis say little.", "The remaining notes are on the crystal's structure and ground state.", "The magnetic order is undecided, since the lowest states are too close to rank with confidence. DFT often gives a metal weak moments that the real one lacks, so this one's may not be real.", "In its magnetic order, a distortion strains the crystal by up to 0.5% and shifts atoms by up to 0.01 Å, which is averaged out in the structure that is given."]}, "run_times": {"this_property": ["r²SCAN single point with electric field gradients, 2 runs (14 atoms, spin-polarised): 3.0 min (420 k-points) and 5.9 min (880 k-points) on 16 vCPUs (AMD EPYC)."]}}